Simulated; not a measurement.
{"formula": "BaSrTe4", "space_group": "P4/nbm", "property": "Seebeck coefficient against doping and temperature", "of": {"carriers": "electrons"}, "method": {"name": "Boltzmann equation at a constant relaxation time, on r²SCAN's bands with spin–orbit coupling and without rVV10", "program": "The DFT code and BoltzTraP2 26.3.1", "known_error": "In our tests on 18 doped crystals with gaps under 1 eV in r²SCAN, it missed 76 measured coefficients by 24 μV/K in the median, and nine in ten by under 100. Our checks add no k-points between the lines that a note describes, so a value can occasionally be off by several times what they show, above all where many bands cross near an edge, as in a supercell."}, "notes": ["Each mass is that of one parabolic band with as many electrons and the same conductivity or Seebeck coefficient. Those are of the electrons alone, and count the undoped crystal's own among them.", "The values without an axis are for grains of all orientations side by side.", "While one sign of carrier conducts, the coefficient depends on how the relaxation time changes with energy, and not on its length. The second set of values has scattering in proportion to the density of states, which in doped crystals missed measurements by more, nearly always falling short, and sometimes had the wrong sign.", "Doping only moves the Fermi level in the static crystal's bands, which is crude at 10²¹ per cm³. Phonon drag and polarons are left out, and whether the crystal can be so doped or so heated isn't calculated.", "The remaining notes are on the crystal's structure and ground state.", "Without spin–orbit coupling, a narrow gap in r²SCAN+rVV10 of a compound of Sb, Te, Hg or Tl can be too wide as well as too narrow."], "caution": "Some of these results are doubtful; see the notes after them.", "values": {"net_doping_per_cm3": [1e+18, 1e+19, 1e+20, 1e+21], "seebeck_coefficient_microvolt_per_K": {"300 K": [-591, -394, -210, -85], "600 K": [-589, -508, -316, -146], "900 K": [-85, -407, -366, -182]}, "seebeck_coefficient_with_scattering_by_density_of_states_microvolt_per_K": {"300 K": [-520, -323, -140, -28], "600 K": [-37, -416, -236, -93], "900 K": [309, 105, -288, -146]}, "seebeck_coefficient_by_axis_microvolt_per_K": {"a": {"300 K": [-593, -396, -212, -87], "600 K": [-592, -511, -318, -148], "900 K": [-88, -410, -368, -183]}, "c": {"300 K": [-572, -375, -188, -53], "600 K": [-531, -470, -278, -110], "900 K": [null, -349, -329, -150]}}, "conductivity_over_relaxation_time_1e18_per_ohm_m_s": {"300 K": [0.06, 0.6, 5.8, 48], "600 K": [0.059, 0.51, 5.0, 44], "900 K": [0.4, 0.58, 4.4, 40]}, "conductivity_over_relaxation_time_by_axis_1e18_per_ohm_m_s": {"a": {"300 K": [0.084, 0.83, 8.1, 69], "600 K": [0.084, 0.72, 7.1, 63], "900 K": [0.56, 0.83, 6.3, 58]}, "c": {"300 K": [0.013, 0.12, 1.2, 6.8], "600 K": [0.0099, 0.083, 0.79, 5.6], "900 K": [0.062, 0.083, 0.59, 4.7]}}, "undoped_seebeck_coefficient_microvolt_per_K": {"300 K": -15, "600 K": -23, "900 K": -27}, "undoped_seebeck_coefficient_with_scattering_by_density_of_states_microvolt_per_K": {"300 K": 830, "600 K": 457, "900 K": 316}, "undoped_seebeck_coefficient_by_axis_microvolt_per_K": {"a": {"300 K": -21, "600 K": -28, "900 K": -29}, "c": {"300 K": 59, "600 K": null, "900 K": null}}, "undoped_conductivity_over_relaxation_time_1e18_per_ohm_m_s": {"300 K": 3.5e-05, "600 K": 0.032, "900 K": 0.4}, "undoped_conductivity_over_relaxation_time_by_axis_1e18_per_ohm_m_s": {"a": {"300 K": 4.9e-05, "600 K": 0.045, "900 K": 0.57}, "c": {"300 K": 7.8e-06, "600 K": 0.006, "900 K": 0.063}}, "undoped_carriers_of_each_sign_per_cm3": {"300 K": 270000000000000.0, "600 K": 2.8e+17, "900 K": 3.9e+18}, "fermi_level_above_the_conduction_band_bottom_eV": {"300 K": [-0.11, -0.05, 0.02, 0.14], "600 K": [-0.28, -0.17, -0.04, 0.11], "900 K": [-0.38, -0.3, -0.13, 0.08]}, "conductivity_mass_in_electron_masses": {"300 K": [0.47, 0.47, 0.48, 0.58], "600 K": [0.56, 0.56, 0.57, 0.64], "900 K": [0.64, 0.64, 0.64, 0.7]}, "seebeck_mass_in_electron_masses": {"300 K": [2.1, 2.1, 2.3, 3.0], "600 K": [2.6, 2.6, 2.7, 2.9], "900 K": [2.7, 2.7, 2.7, 2.7]}, "highest_power_factor_over_relaxation_time_1e10_W_per_m_K2_s": {"300 K": 36, "600 K": 94, "900 K": 130}, "doping_at_that_power_factor_per_cm3": {"300 K": 7e+20, "600 K": 1e+21, "900 K": 1e+21}, "seebeck_coefficient_at_that_power_factor_microvolt_per_K": {"300 K": -98, "600 K": -146, "900 K": -182}, "with_a_coefficient_of_at_least_100_microvolt_per_K": {"highest_power_factor_over_relaxation_time_1e10_W_per_m_K2_s": {"300 K": 36}, "doping_at_that_power_factor_per_cm3": {"300 K": 7e+20}, "seebeck_coefficient_at_that_power_factor_microvolt_per_K": {"300 K": -100}}, "gap_of_these_bands_eV": 0.59}, "structure": {"origin_choice": 2, "cell": {"a": 7.109, "c": 8.662}, "sites": [["Ba", "2a", 0.25, 0.25, 0], ["Sr", "2b", 0.25, 0.25, 0.5], ["Te", "8m", 0.1113, 0.8887, 0.2623]], "relaxed_in": "r²SCAN+rVV10", "starting_structure": "a calculated one from the Alexandria database"}, "ground_state": {"method": "r²SCAN+rVV10", "program": "dft", "energy_above_hull_meV_per_atom": 14, "magnetic_order": "none"}, "notes_on_the_results": {"notes": ["The undoped crystal's own electrons and holes change the coefficient by 10 μV/K or more up to 10¹⁸ per cm³ at 600 K and up to 10¹⁹ at 900 K, and the second set's often at heavier doping and lower temperature too. Those values hang on the gap, and on giving electrons and holes the same relaxation time. r²SCAN usually makes a gap too narrow. HSE06 gives these bands a gap of 0.94 eV.", "The bands have a gap of 0.59 eV, against a gap of 0.65 eV without spin–orbit coupling.", "Within 0.3 eV of their bottom, the conduction bands have minima at a point near k = (0.27, 0.27, 0) (4 valleys). Here k is in the reciprocal axes of the conventional cell. Valleys with a barrier of under 15 meV between them count as one. Where two bands cross, the interpolation can make the crossing look like a valley.", "The sums count the calculated bands' states within 1.2 eV of the band edges, with BoltzTraP2's limit on the Fermi function's argument (fd._FD_XMAX) set to 60. For the second set, our script finds the mean squared velocity at each energy in bins of 0.005 meV, on up to eight randomly shifted k-meshes.", "BoltzTraP2 interpolated the bands from 482 k-points that symmetry leaves distinct, and misses further points near the edges by about 2 meV. The crystal's lattice planes lie up to 8.7 Å apart, so each k-point near a band edge was put on a line of 12 across the zone, at right angles to those planes. As a check, the sums were repeated with lines of half as many, and with a Fourier series that is smoother from one line to the next, each time with other random shifts. That changes the given tables of Seebeck coefficients and conductivities by 4% or less, with a coefficient's size taken as at least 86 μV/K and at most 500. Any that it changes by over 5%, or doesn't give, is null, as is an axis's coefficient wherever its conductivity is. So is any mass or power factor that rests on one, or itself changes by over 10%, or whose best doping isn't settled.", "The undoped values hang on the gap, and the coefficient above all on the assumption that electrons and holes have the same relaxation time. At 300, 600 and 900 K the two sets disagree even in its sign, so the bands alone don't settle it. At 300 K they hold only for a perfect crystal, since a real one's defects can outnumber so few carriers.", "The highest power factor is sought among the dopings of 10¹⁷ to 10²¹ per cm³ that give the coefficient the carriers' own sign, and leave the Fermi level within 0.5 eV of the gap. At 600 and 900 K it is still rising at one of those limits. At 300 K its coefficient is under 100 μV/K in size, so the carriers' own conduction of heat would leave a poor thermoelectric."]}, "run_times": {"this_property": ["r²SCAN single point, 2 runs (12 atoms): 10 s (36 k-points) and 16 s (96 k-points) on 4 vCPUs (AMD EPYC).", "r²SCAN single point with band energies (12 atoms, 54 k-points, bands at 39 k-points): 12 s on 16 vCPUs (AMD EPYC).", "r²SCAN single point with band energies (12 atoms, 54 k-points, bands at 10 k-points): 14 s on 4 vCPUs (AMD EPYC).", "r²SCAN+SOC single point with band energies, 5 runs (12 atoms, 48 k-points): from 16 s (bands at 6 k-points) to 1.8 min (bands at 116 k-points) on 16 vCPUs, summing to 4.2 min.", "r²SCAN+SOC single point with band energies (12 atoms, 48 k-points, bands at 162 k-points): 2.0 min on 16 vCPUs (Intel Xeon).", "BoltzTraP2, band interpolation and Boltzmann transport, 3 runs (12 atoms, 7 bands): from 6 s (482 irreducible k-points) to 9 s (414 irreducible k-points) on 4 vCPUs (AMD EPYC), summing to 24 s.", "BoltzTraP2, band interpolation and search for valleys (12 atoms, 7 bands, 326 irreducible k-points): 6 s on 4 vCPUs (AMD EPYC).", "Together these used 1.8 vCPU-hours."]}}